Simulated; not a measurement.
{"formula": "RbLiPaS3", "space_group": "P2_1/m", "property": "relaxed structure and formation energy", "method": {"name": "r²SCAN+rVV10", "program": "dft", "known_error": "On compounds of Pa to Cm in our tests, with or without rVV10, it missed over 50 measured formation enthalpies by 0.07 to 0.08 eV per atom and 147 volumes by 2.2% on average. Its competing phases and elements may have used any of our builds. Put on one zero, their energies agreed within 0.13 meV per atom in nine of ten, but about one magnetic run in fifty ended in another state."}, "notes": ["A learned potential took the relaxation's first steps, and DFT finished it. No distortion of lower symmetry was looked for, except any that an order of spins or orbitals brings, so the crystal may be unstable against one.", "The values with spin–orbit coupling rest on a further run, with no atom moved and the spins started along c. All the others leave it out. With Pa to Cm we haven't tested the coupling's effect on the formation energy against measurement, and it can differ much between functionals and between programs.", "The hull is built from a list of measured and predicted phases of these elements, in the same method. Most of those were relaxed by a learned potential and then loosely by DFT, which in a few left the potential's cell as it was.", "In our tests the cohesive energies of Th to Cm missed by up to 1 eV per atom.", "A label such as S1 counts that element's sites, in the structure's order.", "The formation energy is relative to bcc Rb, bcc Li, tetragonal Pa and orthorhombic S₈.", "Few compounds of Pa have been made, so a missing competing phase is likelier than usual.", "A partly filled 5f shell has several states in r²SCAN, and a calculation can end in one that is up to 0.1 eV per atom above the lowest, with another gap and another ranking of the magnetic orders.", "The moments on protactinium are the spins alone, without the orbital moment, which opposes the spin and is usually as large or larger. The real moments on protactinium, and their order, may be quite different, or they may vanish.", "Protactinium has no stable isotope, so this crystal is radioactive.", "Its gap is called direct or indirect in the zone of the magnetic cell, which is twice as large as the crystal's primitive cell and folds its bands. r²SCAN puts the filled 5f levels of protactinium too high and the empty ones too low, so the real gap may be much wider than r²SCAN's.", "With spin–orbit coupling a gap in r²SCAN+rVV10 is usually too narrow, so it needn't be nearer the real one than the gap without.", "r²SCAN+rVV10 can choose the wrong magnetic order, or give one to a crystal that really has none."], "structure": {"cell": {"a": 8.883, "b": 4.14, "c": 9.216, "beta": 106.48}, "sites": [["Rb", "2e", 0.2067, 0.25, 0.2555], ["Li", "2e", 0.078, 0.25, 0.5934], ["Pa", "2e", 0.6807, 0.25, 0.1574], ["S", "2e", 0.1277, 0.25, 0.8676], ["S", "2e", 0.5327, 0.25, 0.8446], ["S", "2e", 0.8034, 0.25, 0.4546]], "relaxed_in": "r²SCAN+rVV10", "before_relaxation": {"source": "a calculated one from the Alexandria database", "space_group": "P2_1/m", "cell": {"a": 9.102, "b": 4.104, "c": 9.353, "beta": 108.26}, "sites": [["Rb", "2e", 0.208, 0.25, 0.2542], ["Li", "2e", 0.0777, 0.25, 0.5953], ["Pa", "2e", 0.6741, 0.25, 0.1546], ["S", "2e", 0.1362, 0.25, 0.8675], ["S", "2e", 0.5306, 0.25, 0.8455], ["S", "2e", 0.8029, 0.25, 0.4511]]}}, "values": {"formation_energy_eV_per_atom": -1.749, "energy_above_hull_meV_per_atom": 30, "cohesive_energy_eV_per_atom": 4.84, "band_gap_eV": 0.66, "gap_is_direct": false, "least_direct_gap_eV": 0.68, "density_g_per_cm3": 4.29, "volume_Å3_per_atom": 27.08, "magnetic_order": "antiferromagnetic", "kind_of_order_is_decided_in_this_method": true, "net_moment_μB_per_formula_unit": 0.0, "formation_energy_with_spin_orbit_eV_per_atom": -1.748, "band_gap_with_spin_orbit_eV": 0.5, "dimensions_of_bonding": 3, "is_polar": false, "nearest_neighbours_Å": {"Li–S": 2.41, "Pa–S": 2.64, "Rb–S": 3.4}, "neighbours": {"Rb": "7 S at 3.40 to 3.53 Å", "Li": "4 S (1 at 2.41, 2 at 2.42 and 1 at 2.44 Å) [LiS₄ tetrahedron, angles 103 to 118°]", "Pa": "6 S at 2.64 to 2.81 Å [PaS₆ octahedron, angles 83 to 99°]", "S1": "1 Li at 2.44 Å, 2 Pa at 2.73 Å and 3 Rb (1 at 3.44 and 2 at 3.53 Å)", "S2": "3 Pa (2 at 2.80 and 1 at 2.81 Å) and 2 Rb at 3.42 Å", "S3": "3 Li (1 at 2.41 and 2 at 2.42 Å), 1 Pa at 2.64 Å and 2 Rb at 3.40 Å"}, "shortest_distances_of_other_pairs_Å": {"Li–Li": 2.8, "Li–Pa": 3.37, "Rb–Li": 3.61}, "lowest_mixture_of_other_formulas": [{"formula": "Rb2Li2PaS4", "space_group": "C2/m", "share_of_atoms": 0.5, "formation_energy_eV_per_atom": -1.704, "structure_is_from": "Alexandria"}, {"formula": "RbLiPa2S5", "space_group": "I4/mcm", "share_of_atoms": 0.5, "formation_energy_eV_per_atom": -1.845, "structure_is_from": "Alexandria"}], "energy_above_that_mixture_meV_per_atom": 25}, "notes_on_the_results": {"notes": ["Through its 4 S, Li shares edges with 2 Li and 2 Pa, and corners with 2 Li (Li–S–Li 118°) and 1 Pa. Through its 6 S, Pa shares edges with 2 Li and 4 Pa, and a corner with 1 Li. That count leaves out Rb.", "The crystal lies 30 meV per atom above another structure of this formula, one from OQMD in space group Cmcm. That structure has a formation energy of −1.779 eV per atom and 25.7 Å³ per atom, and is listed with 12 atoms in its primitive cell. On its own mesh of k-points, that structure's gap is 0.7 eV in r²SCAN+rVV10 (a full calculation may find another magnetic order, and a gap that differs by about 1 eV).", "Spin–orbit coupling changes the gap by at most a third, and on average narrows the direct gaps by under a third of the least one, so the bands are taken not to be inverted by it."]}, "run_times": {"relaxation_and_ground_state": ["The learned potential PET-MAD, first guess at the structure, which DFT may not use (12 atoms): 8 s on 4 vCPUs (AMD EPYC).", "r²SCAN+rVV10 single point, 2 runs (12 atoms): 11 s (60 k-points, light settings) and 21 s (36 k-points, spin-polarised) on 4 vCPUs (Intel Xeon).", "r²SCAN+rVV10 single point, 11 runs (spin-polarised): from 11 s (12 atoms, 60 k-points, light settings) to 30 s (24 atoms, 32 k-points, light settings) on 16 vCPUs, summing to 3.3 min.", "r²SCAN+rVV10 relaxation, 3 runs (spin-polarised): from 24 s (24 atoms, 30 k-points, 4 steps) to 42 s (12 atoms, 120 k-points, 5 steps) on 16 vCPUs (Intel Xeon), summing to 96 s.", "r²SCAN+rVV10 single point, 4 runs (spin-polarised, light settings): from 52 s (12 atoms, 60 k-points) to 68 s (24 atoms, 32 k-points) on 16 vCPUs (Intel Xeon), summing to 4.0 min.", "r²SCAN+rVV10 single point, 2 runs (24 atoms, 72 k-points, spin-polarised): 3.5 to 3.7 min each on 32 vCPUs (Intel Xeon).", "r²SCAN+rVV10 relaxation (24 atoms, 30 k-points, spin-polarised, 4 steps): 5.2 min on 32 vCPUs (Intel Xeon).", "r²SCAN+rVV10 single point with band energies, 3 runs (24 atoms, spin-polarised): from 33 s (3×3×3 k-mesh, bands at 12 k-points) to 2.4 min (72 k-points, bands at 126 k-points) on 16 vCPUs (Intel Xeon), summing to 4.1 min.", "r²SCAN+rVV10+SOC single point with band energies, 2 runs (24 atoms, 3×3×3 k-mesh): 77 s (bands at 12 k-points) and 2.1 min (with a search for the band edges over many further k-points) on 16 vCPUs (Intel Xeon).", "Together these used 11 vCPU-hours."]}}